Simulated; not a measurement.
{"formula": "CrSbS4", "space_group": "C2/m", "property": "refractive index and optical absorption", "method": {"name": "r²SCAN+rVV10 by independent particles, moved to HSE06's gap, without excitons, local fields, phonons or spin–orbit coupling", "program": "dft", "known_error": "We have no test on magnets, and in our tests on 54 other crystals with direct gaps over 1.2 eV, it missed the refractive index measured below the gap by 3% on average."}, "notes": ["In a magnet one shift for all transitions is crude, and those within an ion's own shell, which colour many such crystals, are missing. Local fields would lower the index and the absorption most for light polarised perpendicular to its layers. In our tests on four layered semiconductors, that index less the one within the layers was 0.2 to 0.6 too high, so a large birefringence may be half the real one, and a small one many times too small or of the wrong sign. If p, d or f levels of Sb form a band edge, spin–orbit coupling mixes them, which can brighten a weak or forbidden transition, though not one that parity forbids, and can shrink the spread between polarisations.", "HSE06 can open a false gap in a magnetic chalcogenide, pnictide or intermetallic compound of V, Cr, Fe, Co or Ni that is really a metal, or make a real gap far too wide: in one of our tests three times the measured one.", "The onsets share the error of HSE06's gap. In our tests on 44 magnetic insulators of 3d metals, HSE06 missed the measured gap, mostly an edge of absorption, by 0.7 eV on average, and was usually too wide.", "The remaining notes are on the crystal's structure and ground state.", "Without a U, the gap in r²SCAN+rVV10 of a compound with moments on an open d shell can be several times too narrow.", "r²SCAN+rVV10 can choose the wrong magnetic order, or give one to a crystal that really has none."], "values": {"refractive_index_at_long_wavelengths": 3.02, "electronic_permittivity": 9.14, "refractive_index_at_589_nm": 3.68, "refractive_index_at_589_nm_by_polarisation": {"nearly perpendicular to the bc plane": 2.9, "along b": 3.58, "at 8° from c": 4.41}, "birefringence_at_long_wavelengths": 0.473, "birefringence_at_589_nm": 1.508, "abbe_number": null, "onset_of_direct_absorption_at_1_per_μm_eV": 1.67, "onset_above_band_gap_eV": 0.78, "onset_of_direct_absorption_at_10_per_μm_eV": 2.05, "direct_absorption_at_589_nm_per_μm": 13, "efficiency_of_an_ideal_solar_cell_0.5_μm_thick_by_direct_absorption_percent": 15.3}, "structure": {"cell": {"a": 13.066, "b": 3.55, "c": 6.092, "beta": 116.8}, "sites": [["Cr", "2a", 0, 0, 0], ["Sb", "2d", 0, 0.5, 0.5], ["S", "4i", 0.1233, 0, 0.8015], ["S", "4i", 0.3851, 0, 0.7304]], "relaxed_in": "r²SCAN+rVV10", "starting_structure": "a calculated one from the Open Quantum Materials Database"}, "ground_state": {"method": "r²SCAN+rVV10", "program": "dft", "energy_above_hull_meV_per_atom": 19, "magnetic_order": "antiferromagnetic"}, "notes_on_the_results": {"notes": ["Every transition is moved up by 0.44 eV, which makes the least direct gap 1.31 eV, as in HSE06. The band gap in HSE06 is 0.89 eV, and without phonons nothing is absorbed between the two.", "The transition across r²SCAN+rVV10's least direct gap is weak: its Kane energy 2|p|²/m is 0.36 eV, as a mean over polarisations. The first transition at that point whose mean Kane energy is 1 eV or more lies 0.59 eV higher.", "Direct absorption that is under 1 per μm, but can still matter in a thick piece, begins at the least direct gap of 1.31 eV.", "Some polarisation reaches 1 per μm at 1.34 eV, and at 1.77 eV all of them do, a spread of 0.43 eV. The first polarisation lies at 42° from a and the last at 21° from c, 84° apart. In between, the strongest absorption falls back to 1.7 per μm, at 1.68 eV.", "Up to 8 eV, the mean ε₂, smoothed by 0.1 eV, has peaks of 8.2 at 3.1 eV and 11 at 6.2 eV.", "Light of 589 nm lies above the direct gap, so the index there is the real part of a complex one, which we haven't tested and which can change fast with the wavelength. The mean index doesn't rise from 656 nm to 486, where it is 3.55 and 3.49, so it has no Abbe number.", "Sunlight (AM1.5G) offers 52.1 mA/cm² above the band gap of 0.89 eV, of which a film 500 nm thick on a mirror, with no reflection at its front, absorbs 28.2 by direct transitions. With only the radiative loss of a perfect absorber with that gap, a film's efficiency would be 15.3%. With so indirect a gap a real film also absorbs with a phonon's help, as silicon does, and could be far more efficient."]}, "run_times": {"this_property": ["HSE06 single point with band energies, 2 runs (12 atoms, 36 k-points, bands at 4 k-points, spin-polarised): 28 to 32 s each on 16 vCPUs (AMD EPYC).", "PBEsol+U single point, 6 runs (12 atoms, 15 k-points, spin-polarised): 6 to 9 s each on 4 vCPUs (AMD EPYC), summing to 44 s.", "PBEsol+U search for the lowest filling of the orbitals (12 atoms, 15 k-points, spin-polarised, light settings): 7 s on 4 vCPUs (AMD EPYC).", "r²SCAN+rVV10 single point with independent-particle optics (12 atoms, 225 k-points, 112 bands, k·p interpolation between the k-points, spin-polarised): 47 s on 16 vCPUs (AMD EPYC).", "r²SCAN+rVV10 single point with independent-particle optics (12 atoms, 225 k-points, 1 k-point for the optics, 28 empty bands, spin-polarised): 30 s on 16 vCPUs (AMD EPYC).", "Together these used 40 vCPU-minutes."]}}